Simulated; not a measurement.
{"formula": "HgZnS2", "space_group": "Cm", "property": "band gap under pressure", "method": {"name": "r²SCAN, from cells of slightly less and more volume with the shape and atoms relaxed, at 0 K", "program": "dft", "known_error": "In our tests of r²SCAN on nine mostly stiff crystals without moments, the gap's dE/d ln V was on average 1.0 eV from the measured one and its dE/dP 7 meV per GPa, though a soft crystal's error per GPa can be many times that."}, "notes": ["The slopes leave out spin–orbit coupling, which can change them."], "caution": "The crystal's structure or ground state is in some doubt; see the notes after the results.", "values": {"gap_slope_with_pressure_meV_per_GPa": 34.1, "gap_slope_with_log_volume_eV": -2.31, "least_direct_gap_slope_with_log_volume_eV": -2.31, "hydrostatic_bulk_modulus_GPa": 67.5}, "structure": {"cell": {"a": 13.21, "b": 3.96, "c": 6.98, "beta": 99.4}, "sites": [["Hg", "2a", 0, 0, 0], ["Hg", "2a", 0.2428, 0, 0.7271], ["Zn", "2a", 0.4916, 0, 0.4785], ["Zn", "2a", 0.7483, 0, 0.2392], ["S", "2a", 0.1968, 0, 0.0686], ["S", "2a", 0.4386, 0, 0.7799], ["S", "2a", 0.6703, 0, 0.5165], ["S", "2a", 0.9279, 0, 0.317]], "relaxed_in": "r²SCAN", "starting_structure": "a calculated one from the Alexandria database"}, "ground_state": {"method": "r²SCAN", "program": "dft", "energy_above_hull_meV_per_atom": 29, "band_gap_eV": 0.9, "band_gap_with_spin_orbit_eV": 0.89, "magnetic_order": "none"}, "notes_on_the_results": {"notes": ["With 2% less and more volume (steps of 0.02 in ln V), and the shape and atoms relaxed, the pressure changes by +1.41 and −1.29 GPa, which is a bulk modulus of 67.5 GPa. Each 1% of volume changes a by 0.33%, b by 0.38% and c by 0.29%, and the angles too.", "The r²SCAN gap changes by +46 meV when squeezed and by −46 meV when stretched, so dE/d ln V is −2.31 eV and dE/dP is 34.1 meV per GPa.", "The gap stays direct, so the least direct gap has nearly the same slope.", "The remaining notes are on the crystal's structure and ground state.", "Without spin–orbit coupling, a narrow gap in r²SCAN of a compound of Sb, Te, Hg or Tl can be too wide as well as too narrow."]}, "run_times": {"this_property": ["r²SCAN relaxation in a fixed cell, 7 runs (8 atoms, 225 k-points): from 11 s (2 steps) to 21 s (5 steps) on 16 vCPUs (AMD EPYC), summing to 1.8 min.", "r²SCAN single point with band energies, 3 runs (8 atoms, 128 k-points): from 20 s (bands at 63 k-points) to 21 s (bands at 56 k-points) on 4 vCPUs (AMD EPYC), summing to 62 s.", "Together these used 33 vCPU-minutes."]}}